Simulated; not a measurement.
{"formula": "RhIrGa2", "space_group": "Fm-3m", "property": "Bader charges", "method": {"name": "r²SCAN, with Bader's analysis of the density", "program": "our DFT code", "known_error": "In our tests on over 100 crystals, our DFT code's and VASP's mean charges of an element differed by 0.01 e in the median, and by about 0.3 e at most, in perchlorates, where our DFT code's match a calculation with all the electrons."}, "notes": ["A Bader charge is not an oxidation state: in a salt it's usually smaller, and in an alloy it also counts how the atoms share the space.", "Our own script averages the atoms' charges, and gives any maximum of the density on a bond between two like atoms of a non-metal or metalloid to those atoms.", "Electrons between the atoms, as in an electride, count as an atom's unless the density has a maximum there.", "The values leave out spin–orbit coupling."], "structure": {"cell": {"a": 6.031}, "sites": [["Rh", "4a", 0, 0, 0], ["Ir", "4b", 0.5, 0.5, 0.5], ["Ga", "8c", 0.25, 0.25, 0.25]], "relaxed_in": "r²SCAN", "starting_structure": "a calculated one from the Open Quantum Materials Database"}, "values": {"mean_charges_e": {"Rh": -0.52, "Ir": -1.04, "Ga": 0.78}, "mean_basin_volumes_Å3": {"Rh": 15.7, "Ir": 18.6, "Ga": 10.3}}, "ground_state": {"method": "r²SCAN", "program": "our DFT code", "energy_above_hull_meV_per_atom": 0, "magnetic_order": "none"}, "run_times": {"this_property": ["Our DFT code, r²SCAN single point with Bader charges (4 atoms, 16×16×16 k-mesh): 9 s on 4 vCPUs (AMD EPYC)."]}}